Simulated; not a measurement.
{"formula": "BaPd4In2", "space_group": "I4/mcm", "property": "relaxed structure and formation energy", "method": {"name": "r²SCAN", "program": "dft", "known_error": "On alloys and other crystals with few anions or none in our tests, it missed measured formation enthalpies by 0.05 eV per atom and volumes by 1.5% on average. Its competing phases and elements may have used any of our builds. Put on one zero, their energies agreed within 0.13 meV per atom in nine of ten, but about one magnetic run in fifty ended in another state."}, "notes": ["A learned potential took the relaxation's first steps, and DFT finished it. No distortion of lower symmetry was looked for, except any that an order of spins or orbitals brings, so the crystal may be unstable against one.", "The hull is built from a list of measured and predicted phases of these elements, in the same method. Most of those were relaxed by a learned potential and then loosely by DFT, which in a few left the potential's cell as it was.", "In our tests the cohesive energies of 22 transition metals missed by 0.4 eV per atom on average, and a compound carries its elements' errors in proportion.", "The states at the Fermi level are averaged over about 0.1 eV.", "The formation energy is relative to bcc Ba, fcc Pd (ferromagnetic in r²SCAN, unlike the real metal; the moments lower that metal by about 10 meV per Pd atom) and tetragonal In.", "Our list of phases has no other structure of this formula, so none was compared."], "structure": {"cell": {"a": 8.302, "c": 8.506}, "sites": [["Ba", "4a", 0, 0, 0.25], ["Pd", "16l", 0.1447, 0.6447, 0.1634], ["In", "8h", 0.3497, 0.8497, 0]], "relaxed_in": "r²SCAN", "before_relaxation": {"source": "a calculated one from the Alexandria database", "space_group": "I4/mcm", "cell": {"a": 8.363, "c": 8.63}, "sites": [["Ba", "4a", 0, 0, 0.25], ["Pd", "16l", 0.1441, 0.6441, 0.1627], ["In", "8h", 0.3486, 0.8486, 0]]}}, "values": {"formation_energy_eV_per_atom": -0.645, "energy_above_hull_meV_per_atom": 13, "cohesive_energy_eV_per_atom": 3.96, "band_gap_eV": 0.0, "states_at_fermi_level_per_eV_per_atom": 0.5, "unenhanced_sommerfeld_coefficient_mJ_per_K2_per_mol_of_atoms": 1.18, "density_g_per_cm3": 8.98, "volume_Å3_per_atom": 20.94, "magnetic_order": "none", "dimensions_of_bonding": 3, "is_polar": false, "nearest_neighbours_Å": {"Pd–In": 2.78, "Ba–Pd": 3.27}, "neighbours": {"Ba": "8 Pd at 3.27 Å and 8 In at 3.81 Å", "Pd": "4 In (1 at 2.78, 2 at 2.82 and 1 at 2.86 Å), 4 Pd (1 at 2.78, 2 at 2.82 and 1 at 2.88 Å) and 2 Ba at 3.27 Å", "In": "8 Pd (2 at 2.78, 4 at 2.82 and 2 at 2.86 Å), 1 In at 3.53 Å and 4 Ba at 3.81 Å"}, "lowest_mixture_of_other_formulas": [{"formula": "BaPd3In2", "space_group": "P6mm", "share_of_atoms": 0.571, "formation_energy_eV_per_atom": -0.707, "structure_is_from": "our own calculations"}, {"formula": "Pd2In", "space_group": "Pnma", "share_of_atoms": 0.286, "formation_energy_eV_per_atom": -0.566, "structure_is_from": "the Materials Project"}, {"formula": "BaPd2", "space_group": "Fd-3m", "share_of_atoms": 0.143, "formation_energy_eV_per_atom": -0.648, "structure_is_from": "the Materials Project"}], "energy_above_that_mixture_meV_per_atom": 13}, "notes_on_the_results": {"notes": ["The relaxed crystal is itself among the listed phases, one from Alexandria.", "No lower state came from starting with parallel spins."]}, "run_times": {"relaxation_and_ground_state": ["The learned potential PET-MAD, first guess at the structure, which DFT may not use (14 atoms): 7 s on 4 vCPUs (Intel Xeon).", "r²SCAN single point, 5 runs (14 atoms): from 13 s (5×5×5 k-mesh, light settings) to 28 s (7×7×7 k-mesh) on 4 vCPUs (AMD EPYC), summing to 1.7 min.", "r²SCAN relaxation (14 atoms, 5×5×5 k-mesh, 4 steps): 9 s on 16 vCPUs (AMD EPYC).", "r²SCAN single point with band energies (14 atoms, 192 k-points, bands at 94 k-points): 20 s on 16 vCPUs (AMD EPYC).", "Together these used 15 vCPU-minutes."]}}